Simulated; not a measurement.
{"formula": "Ca3Ga4Al4", "space_group": "Immm", "property": "electric field gradients and quadrupole couplings", "method": {"name": "r²SCAN", "program": "dft", "known_error": "In our tests on 74 crystals, 83 quadrupole couplings of various elements lay typically 10% from the measured ones, and within 25% four times in five, though small ones can be far off."}, "notes": ["The gradients are for atoms at rest. Vzz is the tensor's principal value of largest size. A coupling is the size of eQVzz/h, for the isotope's tabulated quadrupole moment Q (Stone, IAEA, INDC(NDS)-0833, 2021). A site's number counts its element's sites in the structure's order."], "caution": "Some of these results are doubtful; see the notes after them.", "values": {"sites": {"Ca1": {"Vzz_1e21_V_per_m2": -1.96, "asymmetry": 0.06, "isotope": "43Ca", "quadrupole_coupling_size_MHz": 1.93, "highest_NQR_line_MHz": 0.414}, "Ca2": {"Vzz_1e21_V_per_m2": 0.81, "asymmetry": 0.74, "isotope": "43Ca", "quadrupole_coupling_size_MHz": 0.797, "highest_NQR_line_MHz": 0.161}, "Ga1": {"Vzz_1e21_V_per_m2": -3.68, "asymmetry": 0.34, "isotope": "69Ga", "quadrupole_coupling_size_MHz": 15.2, "highest_NQR_line_MHz": 7.75}, "Ga2": {"Vzz_1e21_V_per_m2": -3.65, "asymmetry": 0.44, "isotope": "69Ga", "quadrupole_coupling_size_MHz": 15.1, "highest_NQR_line_MHz": 7.79}, "Al": {"Vzz_1e21_V_per_m2": -1.35, "asymmetry": 0.93, "Vzz_axis": "at 28° to its shortest bond (to Ga)", "isotope": "27Al", "quadrupole_coupling_size_MHz": 4.77, "highest_NQR_line_MHz": 1.28}}}, "structure": {"cell": {"a": 4.547, "b": 6.902, "c": 14.493}, "sites": [["Ca", "2a", 0, 0, 0], ["Ca", "4j", 0.5, 0, 0.3785], ["Ga", "4h", 0, 0.1837, 0.5], ["Ga", "4i", 0, 0, 0.2206], ["Al", "8l", 0, 0.3079, 0.3338]], "relaxed_in": "r²SCAN", "starting_structure": "a calculated one from the Alexandria database"}, "ground_state": {"method": "r²SCAN", "program": "dft", "energy_above_hull_meV_per_atom": 60, "magnetic_order": "none"}, "notes_on_the_results": {"notes": ["By Löwdin's projections, Al's p orbital along the axis of Vzz holds 0.73 electrons, and the two across it 0.67 each on average. These counts move charge from anions to cations, so they compare only between sites with like neighbours, and to about 0.03 electron. In our tests an imbalance of under 0.2 electron followed the gradient poorly.", "At Ca1, Ca2, Ga1 and Ga2, a coarser mesh of k-points may change the gradient by up to a quarter, or by 0.04 × 10²¹ V/m² where it is small.", "Where the asymmetry is near 1, Vzz's sign and axis say little."]}, "run_times": {"this_property": ["r²SCAN single point with electric field gradients, 2 runs (11 atoms): 7 s (432 k-points) and 9 s (960 k-points) on 16 vCPUs (AMD EPYC).", "r²SCAN single point (11 atoms, 432 k-points): 10 s on 16 vCPUs (AMD EPYC).", "Together these used 6.9 vCPU-minutes."]}}